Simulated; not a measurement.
{"formula": "BaPtWO6", "space_group": "P312", "property": "Bader charges", "method": {"name": "r²SCAN, with Bader's analysis of the density", "program": "our DFT code", "known_error": "In our tests on over 100 crystals, our DFT code's and VASP's mean charges of an element differed by 0.01 e in the median, and by about 0.3 e at most, in perchlorates, where our DFT code's match a calculation with all the electrons."}, "notes": ["A Bader charge is not an oxidation state: in a salt it's usually smaller, and in an alloy it also counts how the atoms share the space.", "Our own script averages the atoms' charges, and gives any maximum of the density on a bond between two like atoms of a non-metal or metalloid to those atoms.", "The values leave out spin–orbit coupling.", "The remaining notes are on the crystal's structure and ground state.", "In our tests on compounds of Rh, Ir, Pd, Pt or Au with oxygen or a halogen, the gap in r²SCAN was typically 30 to 50% narrower than HSE06's, which may itself be too wide.", "With spin–orbit coupling a gap in r²SCAN is usually too narrow, so it needn't be nearer the real one than the gap without."], "structure": {"cell": {"a": 5.294, "c": 5.704}, "sites": [["Ba", "1a", 0, 0, 0], ["Pt", "1d", "1/3", "2/3", 0.5], ["W", "1f", "2/3", "1/3", 0.5], ["O", "6l", 0.388, 0.0126, 0.689]], "relaxed_in": "r²SCAN", "starting_structure": "a calculated one from the Alexandria database"}, "values": {"mean_charges_e": {"Ba": 1.72, "Pt": 1.64, "W": 3.11, "O": -1.08}, "mean_basin_volumes_Å3": {"Ba": 25.9, "Pt": 13.0, "W": 8.8, "O": 15.0}}, "ground_state": {"method": "r²SCAN", "program": "our DFT code", "energy_above_hull_meV_per_atom": 109, "magnetic_order": "none"}, "run_times": {"this_property": ["Our DFT code, r²SCAN single point with Bader charges (9 atoms, 7×7×7 k-mesh): 15 s on 4 vCPUs (AMD EPYC)."]}}